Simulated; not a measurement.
{"formula": "KCuHfSeS2", "space_group": "Cmcm", "property": "relaxed structure and formation energy", "method": {"name": "r²SCAN", "program": "dft", "known_error": "On compounds other than oxides and halides in our tests, it missed measured formation enthalpies by 0.06 eV per atom and volumes by 1.6% on average. Its competing phases and elements may have used any of our builds. Put on one zero, their energies agreed within 0.13 meV per atom in nine of ten, but about one magnetic run in fifty ended in another state."}, "notes": ["A learned potential took the relaxation's first steps, and DFT finished it. No distortion of lower symmetry was looked for, except any that an order of spins or orbitals brings, so the crystal may be unstable against one.", "The values with spin–orbit coupling rest on a further run, with no atom moved. All the others leave it out.", "The hull is built from a list of measured and predicted phases of these elements, in the same method. Most of those were relaxed by a learned potential and then loosely by DFT, which in a few left the potential's cell as it was.", "In our tests the cohesive energies of 22 transition metals missed by 0.4 eV per atom on average, and a compound carries its elements' errors in proportion.", "Our list of phases has no other structure of this formula, so none was compared.", "r²SCAN puts Cu's and Ag's filled d levels too high, so such a compound's gap is typically 0.6 to 1.1 eV too narrow, and can close."], "values": {"formation_energy_eV_per_atom": -1.405, "energy_above_hull_meV_per_atom": 14, "cohesive_energy_eV_per_atom": 4.66, "band_gap_eV": 0.75, "gap_is_direct": true, "least_direct_gap_eV": 0.75, "density_g_per_cm3": 5.18, "volume_Å3_per_atom": 22.66, "magnetic_order": "none", "formation_energy_with_spin_orbit_eV_per_atom": -1.403, "band_gap_with_spin_orbit_eV": 0.75, "least_direct_gap_with_spin_orbit_eV": 0.75, "dimensions_of_bonding": 3, "is_polar": false, "nearest_neighbours_Å": {"Cu–S": 2.27, "Cu–Se": 2.43, "Hf–S": 2.57, "K–Se": 3.26}, "neighbours": {"K": "2 Se at 3.26 Å, 6 S (4 at 3.27 and 2 at 3.69 Å) and 2 Cu at 3.57 Å", "Cu": "2 S at 2.27 Å, 2 Se at 2.43 Å and 4 Hf at 3.16 Å [CuS₂Se₂ tetrahedron, angles 101 to 117°]", "Hf": "4 S at 2.57 Å, 2 Se at 2.72 Å and 4 Cu at 3.16 Å [HfS₄Se₂ octahedron, angles 86 to 94°]", "Se": "2 Cu at 2.43 Å (101° apart), 2 Hf at 2.72 Å and 2 K at 3.26 Å", "S": "1 Cu at 2.27 Å, 2 Hf at 2.57 Å and 3 K (2 at 3.27 and 1 at 3.69 Å)"}, "shortest_distances_of_other_pairs_Å": {"K–K": 3.76, "Cu–Cu": 3.76, "Hf–Hf": 3.76}, "lowest_mixture_of_other_formulas": [{"formula": "KCuHfS3", "space_group": "Cmcm", "share_of_atoms": 0.667, "formation_energy_eV_per_atom": -1.479, "structure_is_from": "the Materials Project"}, {"formula": "KCuHfSe3", "space_group": "P2_1/m", "share_of_atoms": 0.333, "formation_energy_eV_per_atom": -1.3, "structure_is_from": "Alexandria"}], "energy_above_that_mixture_meV_per_atom": 14}, "structure": {"cell": {"a": 3.758, "b": 14.487, "c": 9.989}, "sites": [["K", "4c", 0, 0.2424, 0.25], ["Cu", "4c", 0, 0.5328, 0.25], ["Hf", "4a", 0, 0, 0], ["Se", "4c", 0, 0.9263, 0.25], ["S", "8f", 0, 0.385, 0.5567]], "relaxed_in": "r²SCAN", "before_relaxation": {"source": "a calculated one from the Open Quantum Materials Database", "space_group": "Cmcm", "cell": {"a": 3.759, "b": 14.678, "c": 9.997}, "sites": [["K", "4c", 0, 0.2409, 0.25], ["Cu", "4c", 0, 0.5331, 0.25], ["Hf", "4a", 0, 0, 0], ["Se", "4c", 0, 0.926, 0.25], ["S", "8f", 0, 0.3859, 0.5552]]}}, "notes_on_the_results": {"notes": ["Through its 2 Se and 2 S, Cu shares edges with 4 Hf, and corners with 2 Cu (Cu–Se–Cu 101°). Through its 2 Se and 4 S, Hf shares edges with 4 Cu and 2 Hf, and corners with 2 Hf (Hf–Se–Hf 134°). That count leaves out K.", "The formation energy is relative to bcc K, fcc Cu, hcp Hf, trigonal Se and orthorhombic S₈.", "No moments survive from a start with parallel spins.", "The band gap is direct, at Γ. The conduction bands are as low at the zone-boundary point k = (0, 1, 0), to within 0.01 eV. Here k is in the reciprocal axes of the conventional cell."]}, "run_times": {"relaxation_and_ground_state": ["The learned potential PET-MAD, first guess at the structure, which DFT may not use (12 atoms): 10 s on 4 vCPUs (Intel Xeon).", "r²SCAN single point, 4 runs (12 atoms): from 13 s (81 k-points) to 41 s (192 k-points) on 4 vCPUs (Intel Xeon), summing to 94 s.", "r²SCAN relaxation (12 atoms, 80 k-points, 6 steps): 11 s on 16 vCPUs (Intel Xeon).", "r²SCAN single point with band energies (12 atoms, 96 k-points, bands at 99 k-points): 12 s on 16 vCPUs (Intel Xeon).", "r²SCAN single point with band energies (12 atoms, 96 k-points, bands at 9 k-points): 11 s on 4 vCPUs (AMD EPYC).", "r²SCAN+SOC single point with band energies (12 atoms, 81 k-points, bands at 10 k-points): 10 s on 16 vCPUs (Intel Xeon).", "Together these used 16 vCPU-minutes."]}}